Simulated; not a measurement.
{"formula": "Sc2Se3", "space_group": "C2/m", "property": "point defect", "of": {"defect": "Br on Se's site", "site": ["Se", "4i", 0.2565, 0, 0.7514]}, "method": {"name": "r²SCAN supercell at one k-point, searched from several starting structures in PBEsol, corrected for its size, and set against HSE06's band edges", "program": "VASP 6.6.1, with our DFT code for the band edges and the permittivity, and pydefect 0.10.1 for the correction"}, "notes": ["Charges from +1 to −1 were calculated, in a supercell of 50 atoms whose images lie 10.9 Å apart. There, at one mean-value k-point, away from Γ, VASP relaxed eleven defect structures with PBEsol, and then, with r²SCAN, the best at each charge that the defect held. A relaxation stops, often at its first step in the second functional, once it is predicted to gain under 4 meV more in the first or 8 meV in the second, and that gain is counted. One that runs out of steps may have up to 50 meV left. The size correction (after Kumagai and Oba) uses a static permittivity of 22 to 24 by axis. Of two sites it is on the one that is lowest at a charge of +1, by 0.04 eV in PBEsol. Its other charges were started only there, and on another site its levels may differ.", "Only the nearest neighbours are listed, so longer bonds may be left out."], "caution": "Some of these results are doubtful; see the notes after them.", "structure": {"cell": {"a": 6.67, "b": 11.542, "c": 6.666, "beta": 109.55}, "sites": [["Sc", "2a", 0, 0, 0], ["Sc", "2d", 0, 0.5, 0.5], ["Sc", "4g", 0, 0.3339, 0], ["Se", "4i", 0.2565, 0, 0.7514], ["Se", "8j", 0.2487, 0.3362, 0.7553]], "relaxed_in": "r²SCAN", "starting_structure": "a calculated one from the Alexandria database"}, "values": {"host_band_gap_eV": 1.4, "stable_charges": [1, 0], "transition_levels": [{"charges": "+1/0", "above_valence_band_eV": 1.39, "below_conduction_band_eV": 0.01, "kind": "shallow donor"}], "formation_energy_with_fermi_level_at_valence_band_top_eV": {"+1": -1.04, "0": 0.34}, "formation_energy_with_fermi_level_in_mid_gap_eV": -0.34, "growth_for_these_energies": {"favours_the_defect": "most", "chemical_potentials_from_elements_at_0_K_eV": {"Br": -1.99, "Se": -2.0}, "in_equilibrium_with": ["solid Sc₃Se₄ (structure by analogy)", "solid ScSeBr from Alexandria"]}}, "ground_state": {"method": "r²SCAN", "program": "our DFT code", "energy_above_hull_meV_per_atom": 0, "magnetic_order": "none"}, "notes_on_the_results": {"notes": ["Aligned by the mean electrostatic potential, HSE06's valence-band top lies 0.20 eV below r²SCAN's, and its conduction-band bottom 0.27 eV above r²SCAN's, whose gap is 0.94 eV with the supercell's settings. Unless it is said below, a deep level stays put while those edges move, so its depth changes by that edge's shift.", "The level (+1/0) is shallow: no deeper state of its electron was found by a search that began in PBEsol, and a hydrogen-like model with a calculated band mass of 0.44 free-electron masses binds it by roughly 0.012 eV.", "At a charge of +1, it has 4 Sc at 2.81 to 2.91 Å, where Se had 4 Sc at 2.69 to 2.75 Å.", "At a charge of −1 the extra electrons spread widely from each of the search's usual starting structures that settled in PBEsol, whose conduction band lies too low. So four distorted starting structures were relaxed again at a k-point where that band lies 0.36 eV higher. None gave a settled structure with those electrons localised in the gap. A DX centre isn't ruled out.", "Br₂ is taken as no richer than at 1000 K and 1 bar, and all else is at 0 K. With the Fermi level less than 1.04 eV above the valence-band top its energy is below zero, so it would form until it had pushed the Fermi level back.", "Another form of this crystal is 2 meV per atom lower, so this one may be unstable to a distortion that this supercell can't hold.", "The remaining notes are on the crystal's structure and ground state.", "At its size, the gap in r²SCAN is typically 20 to 40% too narrow, by our tests, and can be under half the real one."], "on_the_method": {"known_error": "Twenty donors' levels were 0.15 eV from measured ones on average, but the seven deeper than 0.1 eV were 0.4 off and the worst 1.4; formation energies were 0.5 eV off for Schottky and Frenkel pairs, nearly all in halides, and a like calculation of neutral oxygen vacancies was 0.8 eV off."}}, "run_times": {"this_property": ["Our DFT code, r²SCAN single point (10 atoms, 36 k-points): 6 s on 4 vCPUs (AMD EPYC).", "Our DFT code, HSE06 single point (10 atoms, 4×4×4 k-mesh): 45 s on 16 vCPUs (AMD EPYC).", "Our DFT code, r²SCAN single point with band energies (10 atoms, 84 k-points, bands at 4 k-points): 13 s on 4 vCPUs (AMD EPYC).", "Our DFT code, r²SCAN DFPT Γ-point phonons, permittivity and Born charges with their ground state (10 atoms, 4×4×4 k-mesh, 6×6×6 k-mesh for the density and further k-points of its own for the field's response): 92 s on 16 vCPUs (AMD EPYC).", "pydefect, finite-size charge corrections, 10 runs: 2 to 3 s each on 4 vCPUs (AMD EPYC), summing to 26 s.", "Its runs, timed or not, include those on the perfect crystal, and any on an element, but not those behind its hull of competing phases."]}}